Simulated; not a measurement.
{"formula": "Sr3PtI3", "space_group": "P2_1/m", "property": "plasma frequency and Fermi velocity", "method": {"name": "r²SCAN+rVV10", "program": "The DFT code and BoltzTraP2 26.3.1", "known_error": "In our tests on 28 metals, its plasma frequencies missed the measured ones by 13% in the median and were mostly too high, most of all in the magnets Fe and FeSn, at 1.7 and 2.6 times the measured."}, "notes": ["BoltzTraP2 interpolated the bands from 300 irreducible k-points. The sums over the Fermi surface are at 300 K, without spin–orbit coupling. The plasma frequency is Drude's, unscreened. All electrons are taken to have one mean free path λ, which isn't calculated. Correlations that make electrons heavier are left out.", "These are the figures of the magnetic order that is given, and can change much with that order.", "The remaining notes are on the crystal's structure and ground state.", "Without a U, r²SCAN+rVV10 can turn an insulating oxide or halide with moments into a metal."], "caution": "The crystal's structure or ground state is in some doubt; see the notes after the results.", "values": {"plasma_frequency_eV": 1.42, "rms_fermi_velocity_1e5_m_per_s": 3.14, "resistivity_times_mean_free_path_1e-16_ohm_m2": 83.6, "lowest_plasma_frequency_eV": 0.51, "highest_plasma_frequency_eV": 2.0, "resistivity_times_mean_free_path_along_best_axis_1e-16_ohm_m2": 46.4, "resistivity_times_mean_free_path_along_worst_axis_1e-16_ohm_m2": 433, "spin_polarisation_of_current_percent": 7}, "structure": {"cell": {"a": 9.284, "b": 4.505, "c": 12.834, "beta": 92.85}, "sites": [["Sr", "2e", 0.1012, 0.25, 0.3886], ["Sr", "2e", 0.1351, 0.25, 0.8598], ["Sr", "2e", 0.6645, 0.25, 0.3699], ["Pt", "2e", 0.1192, 0.25, 0.6255], ["I", "2e", 0.1278, 0.25, 0.1238], ["I", "2e", 0.6139, 0.25, 0.6301], ["I", "2e", 0.6136, 0.25, 0.116]], "relaxed_in": "r²SCAN+rVV10", "starting_structure": "a calculated one from the Alexandria database"}, "ground_state": {"method": "r²SCAN+rVV10", "program": "dft", "energy_above_hull_meV_per_atom": 26, "magnetic_order": "ferromagnetic", "kind_of_order_is_decided_in_this_method": false}, "notes_on_the_results": {"notes": ["The plasma frequency is 2.00 eV along b, 1.34 along a and 0.51 normal to the ab plane, with a root mean square of 1.42.", "The resistivity times λ is 46.4 × 10⁻¹⁶ Ω m² along b, 83.3 along a and 433 normal to the ab plane, with a harmonic mean of 83.6.", "The mean plasma frequency is 1.04 eV for the majority spin and 0.97 eV for the minority spin, which add in squares. In these sums the two spins have 0.13 and 0.17 states per eV and atom, with root-mean-square velocities of 3.44 and 2.88 × 10⁵ m/s. With one relaxation time, the current's spin polarisation is 7%, in favour of the majority spin.", "The remaining notes are on the crystal's structure and ground state.", "The magnetic order is undecided, since a rougher run with opposed spins, which are slight within the atomic spheres, ended near or below parallel spins and wasn't followed up. DFT often gives a metal weak moments that the real one lacks, so this one's may not be real."]}, "run_times": {"this_property": ["r²SCAN+rVV10 single point with band energies, 5 runs (14 atoms, 168 k-points, spin-polarised): from 25 s (bands at 44 k-points) to 2.2 min (bands at 320 k-points) on 16 vCPUs, summing to 7.2 min.", "BoltzTraP2, band interpolation and Boltzmann transport, 3 runs (14 atoms, 5 bands): from 2 s (116 irreducible k-points) to 3 s (44 irreducible k-points) on 4 vCPUs (AMD EPYC), summing to 7 s.", "Together these used 1.9 vCPU-hours."]}}